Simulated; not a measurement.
{"formula": "BaFeOsP2", "space_group": "I-4m2", "property": "relaxed structure and formation energy", "method": {"name": "r²SCAN", "program": "dft", "known_error": "On magnetic metals in our tests, it missed measured formation enthalpies by 0.08 eV per atom and volumes by 2% on average. Its competing phases and elements may have used any of our builds. Put on one zero, their energies agreed within 0.13 meV per atom in nine of ten, but about one magnetic run in fifty ended in another state."}, "notes": ["A learned potential took the relaxation's first steps, and DFT finished it. No distortion of lower symmetry was looked for, except any that an order of spins or orbitals brings, so the crystal may be unstable against one.", "The hull is built from a list of measured and predicted phases of these elements, in the same method. Most of those were relaxed by a learned potential and then loosely by DFT, which in a few left the potential's cell as it was.", "In our tests the cohesive energies of 22 transition metals missed by 0.4 eV per atom on average, and a compound carries its elements' errors in proportion.", "The states at the Fermi level are averaged over about 0.1 eV.", "Our list of phases has no other structure of this formula, so none was compared.", "r²SCAN puts the magnetic metals Cr, Fe and Co too low in energy beside many of their compounds, so one that has been made can seem unstable, most of all where that element is among its competing phases. In our tests, the formation energies of CoSb, Co₂P, Zr₂Co, HfCo₂, FeGe, FeSi and Cr₃Si lay about 0.1 to 0.2 eV per atom above measured ones, but those of Pt's alloys with Cr or Fe (CrPt₃, FePt, FePt₃ and Fe₃Pt) lay about as far below.", "r²SCAN can give a metal moments that are too large, or that the real one lacks, and can choose the wrong order."], "values": {"formation_energy_eV_per_atom": -0.788, "energy_above_hull_meV_per_atom": 22, "cohesive_energy_eV_per_atom": 5.11, "band_gap_eV": 0.0, "states_at_fermi_level_per_eV_per_atom": 0.36, "unenhanced_sommerfeld_coefficient_mJ_per_K2_per_mol_of_atoms": 0.85, "density_g_per_cm3": 7.65, "volume_Å3_per_atom": 19.32, "magnetic_order": "antiferromagnetic", "kind_of_order_is_decided_in_this_method": true, "net_moment_μB_per_formula_unit": 0.0, "formation_energy_with_spin_orbit_eV_per_atom": -0.779, "band_gap_with_spin_orbit_eV": 0.0, "states_at_fermi_level_with_spin_orbit_per_eV_per_atom": null, "dimensions_of_bonding": 3, "is_polar": false, "nearest_neighbours_Å": {"Fe–P": 2.31, "Os–P": 2.31, "Ba–P": 3.37}, "neighbours": {"Ba": "8 P at 3.37 Å [BaP₈ cube]", "Fe": "4 P at 2.31 Å and 4 Os at 2.75 Å [FeP₄ tetrahedron, angles 107 to 115°]", "Os": "4 P at 2.31 Å and 4 Fe at 2.75 Å [OsP₄ tetrahedron, angles 107 to 115°]", "P": "2 Fe at 2.31 Å, 2 Os at 2.31 Å and 4 Ba at 3.37 Å"}, "shortest_distances_of_other_pairs_Å": {"Ba–Fe": 3.75, "Ba–Os": 3.75, "Ba–Ba": 3.88, "Fe–Fe": 3.88, "Os–Os": 3.88}, "lowest_mixture_of_other_formulas": [{"formula": "BaFe2P2", "space_group": "I4/mmm", "share_of_atoms": 0.5, "formation_energy_eV_per_atom": -0.812, "structure_is_from": "the Materials Project"}, {"formula": "BaOs2P2", "space_group": "I4/mmm", "share_of_atoms": 0.5, "formation_energy_eV_per_atom": -0.808, "structure_is_from": "the Materials Project"}], "energy_above_that_mixture_meV_per_atom": 22}, "structure": {"cell": {"a": 3.883, "c": 12.814}, "sites": [["Ba", "2a", 0, 0, 0], ["Fe", "2c", 0, 0.5, 0.25], ["Os", "2d", 0, 0.5, 0.75], ["P", "4e", 0, 0, 0.3471]], "relaxed_in": "r²SCAN", "before_relaxation": {"source": "a calculated one from the Open Quantum Materials Database", "space_group": "I-4m2", "cell": {"a": 3.946, "c": 12.379}, "sites": [["Ba", "2a", 0, 0, 0], ["Fe", "2c", 0, 0.5, 0.25], ["Os", "2d", 0, 0.5, 0.75], ["P", "4e", 0, 0, 0.3432]]}}, "notes_on_the_results": {"notes": ["The values with spin–orbit coupling rest on a further run, with no atom moved and the spins started along c. All the others leave it out. The states vary steeply with energy near the Fermi level, so their average can be far from the density at that level itself.", "Through its 8 P, Ba shares faces with 4 Ba, edges with 4 Ba, 4 Fe and 4 Os, and corners with 8 Fe and 8 Os. Through its 4 P, Fe shares edges with 4 Ba and 4 Os, and corners with 8 Ba and 4 Fe (Fe–P–Fe 115°). Through its 4 P, Os shares edges with 4 Ba and 4 Fe, and corners with 8 Ba and 4 Os (Os–P–Os 115°).", "The formation energy is relative to bcc Ba, ferromagnetic bcc Fe, hcp Os and black P (measured enthalpies usually start from red P or else from white P, which lies higher)."]}, "run_times": {"relaxation_and_ground_state": ["The learned potential PET-OMat, first guess at the structure, which DFT may not use (5 atoms): 11 s on 4 vCPUs (AMD EPYC).", "r²SCAN single point, 11 runs: from 12 s (5 atoms, 512 k-points, light settings) to 54 s (10 atoms, 256 k-points, spin-polarised, light settings) on 4 vCPUs (Intel Xeon), summing to 5.1 min.", "r²SCAN single point, 4 runs (10 atoms, spin-polarised): from 8 s (288 k-points, light settings) to 28 s (504 k-points) on 16 vCPUs, summing to 80 s.", "r²SCAN relaxation, 2 runs (5 atoms, 400 k-points, spin-polarised): 20 s (5 steps) and 33 s (6 steps) on 4 vCPUs (Intel Xeon).", "r²SCAN relaxation, 2 runs (10 atoms, 200 k-points, spin-polarised): 9 s (7 steps) and 20 s (5 steps) on 16 vCPUs.", "r²SCAN single point, 3 runs (5 atoms, spin-polarised, light settings): from 38 s (400 k-points) to 58 s (576 k-points) on 4 vCPUs (Intel Xeon), summing to 2.4 min.", "r²SCAN single point with band energies (10 atoms, 504 k-points, bands at 214 k-points, spin-polarised): 22 s on 16 vCPUs (AMD EPYC).", "r²SCAN single point with density of states (10 atoms, 162 k-points, 1,296-point k-mesh for the density of states, spin-polarised): 28 s on 16 vCPUs (Intel Xeon).", "r²SCAN+SOC single point with density of states (10 atoms, 162 k-points, 1,296-point k-mesh for the density of states): 98 s on 16 vCPUs (Intel Xeon).", "Together these used 1.7 vCPU-hours."]}}